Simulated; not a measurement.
{"formula": "AgIrS2", "space_group": "P6_3/mmc", "property": "orbital make-up of the electronic states", "method": {"name": "r²SCAN, with Löwdin's projections of the states", "program": "our DFT code", "known_error": "In our tests on 61 crystals, our DFT code and VASP agreed within 0.05 eV on a centre and 1 point on a share nine times in ten, but another choice of orbitals often changes a share by 10 to 60% of itself, and typically moves a centre by 0.1 eV, or by 0.3 for an early metal's d and 0.7 for a metal's p."}, "notes": ["Our DFT code projects the states on free atoms' orbitals, made orthogonal by Löwdin's method, and our own script averages over energy, so counts and shares are approximate.", "A shell's centre is the mean energy of the middle 80% of its filled states, over all its element's atoms, and its marks are the means around their 10% and 90% points. Its count includes its share of the bonds, so a formally empty shell has one too.", "Energies are from the valence-band top, and states are counted down to −12 eV, or −17 for S 3p. A shell may have gaps between its marks, so its centre is a mean and needn't be a level. Weight in a distant band can pull a mark far out, and the centre too.", "The shares of the highest filled and the lowest empty state are means over any states that are degenerate with them. Those within 0.3 eV can differ, since a flatter band nearby can outweigh that state.", "These states are calculated without spin–orbit coupling, which would split Ir 5d.", "The remaining notes are on the crystal's structure and ground state.", "r²SCAN puts Cu's and Ag's filled d levels too high, so such a compound's gap is typically 0.6 to 1.1 eV too narrow, and can close."], "caution": "Some of these results are doubtful; see the notes after them.", "structure": {"cell": {"a": 3.57, "c": 14.207}, "sites": [["Ag", "2c", "1/3", "2/3", 0.25], ["Ir", "2a", 0, 0, 0], ["S", "4f", "1/3", "2/3", 0.0825]], "relaxed_in": "r²SCAN", "starting_structure": "a calculated one from the Alexandria database"}, "values": {"filled_shells": {"Ag 4d": {"electrons_per_atom": 9.8, "centre_eV": -3.93, "lower_mark_eV": -5.2, "upper_mark_eV": -3.0}, "Ir 5d": {"electrons_per_atom": 7.6, "centre_eV": -2.65, "lower_mark_eV": -5.9, "upper_mark_eV": -0.6}, "S 3p": {"electrons_per_atom": 4.5, "centre_eV": -4.2, "lower_mark_eV": -6.7, "upper_mark_eV": -1.0}}, "shares_within_0.3_eV_of_the_valence_band_top_percent": {"Ir 5d": 54, "S 3p": 41, "Ag 4d": 2, "the rest": 4}, "shares_within_0.3_eV_of_the_conduction_band_bottom_percent": {"Ir 5d": 38, "S 3p": 15, "Ag 4d": 4, "the rest": 43}, "shares_of_the_highest_filled_state_percent": {"Ir 5d": 54, "S 3p": 41, "Ag 4d": 1, "the rest": 3}, "shares_of_the_lowest_empty_state_percent": {"Ir 5d": 40, "S 3p": 11, "Ag 4d": 4, "the rest": 44}}, "ground_state": {"method": "r²SCAN", "program": "our DFT code", "energy_above_hull_meV_per_atom": 0, "magnetic_order": "none"}, "notes_on_the_results": {"notes": ["The rest of the states lies in shells that aren't named, such as most elements' outer s, or in no orbital, as between the atoms. At the conduction-band bottom it is so large that the named shells are a poor description. Most metals' empty p shells aren't projected on, so their neighbours' counts and shares take in part of that weight."]}, "run_times": {"this_property": ["Our DFT code, r²SCAN single point with density of states (8 atoms, 192 k-points, 1,296-point k-mesh for the density of states): 8 s on 16 vCPUs (AMD EPYC)."]}}